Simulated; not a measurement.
{"formula": "LaNi4Al", "space_group": "P-6m2", "property": "plasma frequency and Fermi velocity", "method": {"name": "r²SCAN", "program": "The DFT code and BoltzTraP2 26.3.1", "known_error": "In our tests on 28 metals, its plasma frequencies missed the measured ones by 13% in the median and were mostly too high, most of all in the magnets Fe and FeSn, at 1.7 and 2.6 times the measured."}, "notes": ["BoltzTraP2 interpolated the bands from 481 irreducible k-points. The sums over the Fermi surface are at 300 K, without spin–orbit coupling. The plasma frequency is Drude's, unscreened. All electrons are taken to have one mean free path λ, which isn't calculated. Correlations that make electrons heavier are left out."], "structure": {"cell": {"a": 5.158, "c": 3.836}, "sites": [["La", "1a", 0, 0, 0], ["Ni", "1c", "1/3", "2/3", 0], ["Ni", "3k", 0.497, 0.503, 0.5], ["Al", "1e", "2/3", "1/3", 0]], "relaxed_in": "r²SCAN", "starting_structure": "a calculated one from the Alexandria database"}, "values": {"plasma_frequency_eV": 3.52, "rms_fermi_velocity_1e5_m_per_s": 3.46, "resistivity_times_mean_free_path_1e-16_ohm_m2": 14.8, "lowest_plasma_frequency_eV": 2.83, "highest_plasma_frequency_eV": 4.59, "resistivity_times_mean_free_path_along_best_axis_1e-16_ohm_m2": 8.89, "resistivity_times_mean_free_path_along_worst_axis_1e-16_ohm_m2": 22.1}, "ground_state": {"method": "r²SCAN", "program": "dft", "energy_above_hull_meV_per_atom": 53, "magnetic_order": "none"}, "notes_on_the_results": {"notes": ["The plasma frequency is 2.83 eV in the ab plane and 4.59 along c, with a root mean square of 3.52. On their own k-mesh, these sums have 0.58 states per eV and atom at the Fermi level.", "The resistivity times λ is 22.1 × 10⁻¹⁶ Ω m² in the ab plane and 8.89 along c, with a harmonic mean of 14.8.", "The remaining notes are on the crystal's structure and ground state.", "The crystal lies 53 meV per atom above another structure of this formula, one from the Materials Project in space group Cmmm."]}, "run_times": {"this_property": ["r²SCAN single point with band energies, 4 runs (6 atoms, 640 k-points): from 20 s (bands at 189 k-points) to 71 s (bands at 320 k-points) on 4 vCPUs (Intel Xeon), summing to 2.9 min.", "r²SCAN single point with band energies (6 atoms, 640 k-points, bands at 481 k-points): 16 s on 16 vCPUs (Intel Xeon).", "BoltzTraP2, band interpolation and Boltzmann transport, 3 runs (6 atoms, 6 bands): from 4 s (84 irreducible k-points) to 5 s (481 irreducible k-points) on 4 vCPUs (Intel Xeon), summing to 13 s.", "Together these used 17 vCPU-minutes."]}}